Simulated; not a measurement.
{"formula": "KY(TeO3)2", "space_group": "Pnma", "property": "relaxed structure and ground state", "method": {"name": "vdW-DF3-opt2", "program": "VASP 6.6.1", "in_general": "The crystal is relaxed with density functional theory in VASP, a plane-wave PAW code, using vdW-DF3-opt2, a nonlocal van der Waals functional, with spin. DFT starts from a learned potential's guess (PET-MAD or PET-OMat) where that lies near the starting structure, and from the starting structure too where the guess goes far. A few collinear magnetic orders are tried wherever a moment survives, and the relaxation keeps the starting symmetry unless such an order lowers it. All this is at 0 K, for perfectly ordered crystals, without zero-point energy, spin–orbit coupling or a Hubbard U. VASP gives the energies, forces and stresses, and our own optimiser moves the atoms and the cell, with the stress corrected for the finite cutoff."}, "structure": {"cell": {"a": 13.402, "b": 6.051, "c": 8.42}, "sites": [["K", "4c", 0.1331, 0.25, 0.0113], ["Y", "4c", 0.4138, 0.25, 0.7843], ["Te", "4c", 0.1935, 0.25, 0.5035], ["Te", "4c", 0.4144, 0.25, 0.2249], ["O", "4c", 0.3328, 0.25, 0.5458], ["O", "4c", 0.4825, 0.25, 0.0266], ["O", "8d", 0.0158, 0.5103, 0.8139], ["O", "8d", 0.1987, 0.0103, 0.3603]], "relaxed_in": "vdW-DF3-opt2", "starting_structure": "a measured one from the Crystallography Open Database", "before_relaxation": {"space_group": "Pnma", "cell": {"a": 13.563, "b": 5.991, "c": 8.56}, "sites": [["K", "4c", 0.1296, 0.25, 0.0043], ["Y", "4c", 0.409, 0.25, 0.7878], ["Te", "4c", 0.197, 0.25, 0.5042], ["Te", "4c", 0.4202, 0.25, 0.2213], ["O", "4c", 0.3311, 0.25, 0.5528], ["O", "4c", 0.4783, 0.25, 0.0248], ["O", "8d", 0.0104, 0.5127, 0.8066], ["O", "8d", 0.2007, 0.0116, 0.3676]]}}, "values": {"volume_Å3_per_atom": 17.07, "density_g_per_cm3": 4.66, "formation_energy_eV_per_atom": -2.033, "band_gap_eV": 2.86, "least_direct_gap_eV": 2.86, "magnetic_order": "none"}, "measured": ["Measured at 298 K: a = 13.563 Å, b = 5.991 Å and c = 8.560 Å (Kim et al., Inorganic Chemistry, 2014; COD 4341954). The relaxed volume is 1.8% smaller. In the measured cell, the relaxed fractional coordinates put every atom within 0.10 Å of its measured place."], "notes_on_the_results": {"notes": ["Relaxed KY(TeO₃)₂: space group Pnma, 40 atoms in the primitive cell, 17.07 Å³ per atom, 4.66 g/cm³", "Neighbours: K has 10 O at 2.78 to 3.39 Å [1 more O at 4.05 Å]. Y has 6 O (3 at 2.24, 2 at 2.27 and 1 at 2.28 Å) [YO₆ octahedron, angles 86 to 95°]. Te1 and Te2 have 3 O at 1.88 to 1.90 Å [TeO₃ trigonal pyramid]. O1 and O3 have 1 Te at 1.88 to 1.90 Å, 1 Y at 2.24 to 2.28 Å and 2 K at 2.78 to 3.07 Å. O2 has 1 Te at 1.90 Å and 1 Y at 2.24 Å. O4 has 1 Te at 1.89 Å, 1 Y at 2.27 Å and 2 K at 3.03 and 3.39 Å. The shortest K–Te distance is 3.68 Å and K–Y 3.85 Å.", "Formation energy: −2.033 eV per atom, from bcc K (space group Im-3m), hcp Y (space group P6_3/mmc), trigonal Te (space group P3_121) and O₂ molecules.", "Magnetism: no moments survive from a start with parallel spins.", "Band gap (vdW-DF3-opt2): 2.86 eV, direct, at Γ."]}, "run_times": {"this_calculation": ["The learned potential PET-MAD, first guess at the structure, which DFT may not use (40 atoms): 13 s on 4 vCPUs (AMD EPYC).", "VASP, vdW-DF3-opt2 single point, 2 runs (40 atoms): 3.7 min (36 k-points) and 4.5 min (8 k-points, spin-polarised, light settings) on 32 vCPUs (AMD EPYC).", "The learned potential PET-OMat, finite-difference Hessian to precondition DFT's relaxation, 2 runs (40 atoms): 10 to 12 s each on 4 vCPUs.", "VASP, vdW-DF3-opt2 relaxation, 2 runs (40 atoms, 7 steps): 13 min (8 k-points) and 40 min (36 k-points) on 32 vCPUs.", "VASP, vdW-DF3-opt2 single point with band energies (40 atoms, 18 k-points, bands at 87 k-points): 21 min on 32 vCPUs (Intel Xeon).", "Together these used 44 vCPU-hours."]}}